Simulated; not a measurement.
{"formula": "Cd4Te3S", "space_group": "Pmn2_1", "property": "point defect", "of": {"defect": "S on Cd's site", "site": ["Cd", "2a", 0, 0.8262, 0.4629]}, "method": {"name": "r²SCAN+rVV10 supercell at one k-point, searched from several starting structures in PBEsol, corrected for its size, and set against HSE06's band edges", "program": "VASP 6.6.1, with our DFT code for the band edges and the permittivity, and pydefect 0.10.1 for the correction"}, "notes": ["Charges from +4 to −2 were calculated, in a supercell of 48 atoms whose images lie 10.7 Å apart. There, at one mean-value k-point, away from Γ, VASP relaxed 31 defect structures with PBEsol, and then, with r²SCAN+rVV10, the best at each charge that the defect held. A relaxation stops, often at its first step in the second functional, once it is predicted to gain under 4 meV more in the first or 8 meV in the second, and that gain is counted. One that runs out of steps may have up to 50 meV left. The size correction (after Kumagai and Oba) uses a static permittivity of 9.9 to 10.5 by axis. Of three sites it is on the one that is lowest at a charge of +4, by 0.06 and 0.18 eV in PBEsol. Its other charges were started only there, and on another site its levels may differ.", "The remaining notes are on the crystal's structure and ground state.", "The gap in r²SCAN+rVV10 is typically 20 to 30% too narrow, by our tests.", "With spin–orbit coupling a gap in r²SCAN+rVV10 is usually too narrow, so it needn't be nearer the real one than the gap without."], "caution": "Some of these results are doubtful; see the notes after them.", "structure": {"cell": {"a": 8.967, "b": 7.758, "c": 7.35}, "sites": [["Cd", "2a", 0, 0.1373, 0], ["Cd", "2a", 0, 0.8262, 0.4629], ["Cd", "4b", 0.2339, 0.6756, 0.0019], ["Te", "2a", 0, 0.1593, 0.6167], ["Te", "4b", 0.248, 0.3298, 0.1184], ["S", "2a", 0, 0.8284, 0.1166]], "relaxed_in": "r²SCAN+rVV10", "starting_structure": "a calculated one from the Alexandria database"}, "values": {"host_band_gap_eV": 1.64, "stable_charges": [1, 0, -2], "further_charges_may_be_stable": true, "transition_levels": [{"charges": "+1/0", "above_valence_band_eV": 0.28, "below_conduction_band_eV": 1.36}, {"charges": "0/-2", "above_valence_band_eV": 1.11, "below_conduction_band_eV": 0.53}], "formation_energy_with_fermi_level_at_valence_band_top_eV": {"+2": 2.15, "+1": 2.02, "0": 2.3, "-1": 3.45, "-2": 4.51}, "formation_energy_with_fermi_level_in_mid_gap_eV": 2.3, "growth_for_these_energies": {"favours_the_defect": "most", "chemical_potentials_from_elements_at_0_K_eV": {"S": -0.54, "Cd": -1.03}, "in_equilibrium_with": ["the phases into which the crystal would decompose, in its place", "elemental Te", "solid CdS from the Materials Project", "solid CdTe from the Materials Project"]}, "opposite_growth": {"chemical_potentials_from_elements_at_0_K_eV": {"S": -1.57, "Cd": 0.0}, "in_equilibrium_with": ["the phases into which the crystal would decompose, in its place", "elemental Cd", "solid CdS from the Materials Project"], "adds_to_formation_energy_eV": 2.07}, "unpaired_electrons": {"+1": 1, "0": 0, "-2": 0}, "capture_of_a_carrier": {"charge_before": -2, "captures": "hole", "zero_phonon_line_eV": 1.07, "relaxation_energy_eV": 0.24, "mean_phonon_energy_meV": 13, "huang_rhys_factor": 19.2, "classical_barrier_to_nonradiative_capture_eV": 0.7, "emission_peak_if_radiative_eV": 0.82, "emission_width_at_300_K_eV": 0.27}}, "ground_state": {"method": "r²SCAN+rVV10", "program": "our DFT code", "energy_above_hull_meV_per_atom": 14, "magnetic_order": "none"}, "notes_on_the_results": {"notes": ["Aligned by the mean electrostatic potential, HSE06's valence-band top lies 0.24 eV below r²SCAN+rVV10's, and its conduction-band bottom 0.19 eV above r²SCAN+rVV10's, whose gap is 1.21 eV with the supercell's settings. These values leave out spin–orbit coupling, which narrows the ground state's gap by 0.19 eV. Unless it is said below, a deep level stays put while those edges move, so its depth changes by that edge's shift.", "The level (0/−2) takes more than one electron at once, but there the charge −1 lies 0.04 eV higher, so near that a negative U isn't shown.", "At a charge of +1, with one unpaired electron and 76% of the atoms' spin on one S and three Te, it has 3 Te at 2.54 to 2.64 Å, where Cd had 1 S at 2.54 Å and 3 Te at 2.81 Å (of which 1 S is now 3.20 Å away), and lies 0.6 Å off the site. At a charge of 0, it has 3 Te at 2.60 to 2.66 Å, where Cd had 1 S at 2.54 Å and 3 Te at 2.81 Å (of which 1 S is now 3.48 Å away), and lies 1.0 Å off the site. At a charge of −2, it has 1 Te at 2.39 Å and 2 Cd at 2.54 to 2.79 Å, where Cd had 1 S at 2.54 Å and 3 Te at 2.81 Å (of which 2 Te are now 3.51 to 4.21 Å away and 1 S is now 3.45 Å away), and lies 2.2 Å off the site, and one Te atom has moved 1.0 Å away from the defect's site.", "These energies put the crystal 14 meV per atom above its competing phases of other formulas, which is within the functional's error, so it is taken as level with them, which narrows the chemical potentials' range or fixes them.", "At a charge of −2 the defect can capture a hole from the valence-band top, which frees 1.07 eV. The atoms then move, by 9.0 amu^½ Å in mass-weighted distance, and give 0.24 eV to phonons, so the emission peaks at 0.82 eV. Of that relaxation, 0.05 eV is the correction for the cell's size, mostly for the ions' polarisation beyond it. The motion and its forces are only those within the cell. By the forces that set off that motion, the phonons' mean energy is 13 meV, and so the Huang–Rhys factor is 19. That makes the band 0.13 eV wide at half its height in the cold, and 0.27 eV at 300 K. The two states' parabolas cross 0.70 eV up, which is the classical barrier to capture without light. Any error in HSE06's gap passes into these energies. This capture is at the level (−1/−2), 1.07 eV above the valence-band top and 0.57 eV below the conduction-band bottom. That isn't among the levels above, since the state at a charge of −1 misses being stable by 0.04 eV where it comes nearest. In that state, with one unpaired electron and 65% of the atoms' spin on one Te and one S, it has 1 Te at 2.33 Å and 1 Cd at 2.58 Å, where Cd had 1 S at 2.54 Å and 3 Te at 2.81 Å (of which 2 Te are now 3.44 to 4.22 Å away and 1 S is now 3.31 Å away), and lies 2.1 Å off the site, and one Te atom has moved 0.7 Å away from the defect's site. Stiff modes rule the phonons' mean energy, so the Huang–Rhys factor is a lower bound. In our tests in GaN, this method's emission peaks were 0.15 to 0.9 eV too low.", "At a charge of −2 it has moved so far that it is really an interstitial beside a vacancy. Only the nearest neighbours are listed, so longer bonds may be left out.", "The remaining notes are on the crystal's structure and ground state.", "The ground state's band edges weren't searched for again with spin–orbit coupling, so its gap with that may be too wide."], "on_the_method": {"known_error": "This sort of defect wasn't checked systematically, but donors' levels deeper than 0.1 eV were 0.4 eV from measured ones on average, and anion vacancies' 0.6 eV; formation energies were 0.5 eV off for Schottky and Frenkel pairs, nearly all in halides, and a like calculation of neutral oxygen vacancies was 0.8 eV off."}}, "run_times": {"this_property": ["Our DFT code, r²SCAN single point, 2 runs (16 atoms): 22 s (3×3×3 k-mesh) and 55 s (96 k-points) on 4 vCPUs (AMD EPYC).", "Our DFT code, r²SCAN single point with band energies (16 atoms, 3×3×3 k-mesh, bands at 57 k-points): 32 s on 16 vCPUs (AMD EPYC).", "Our DFT code, r²SCAN single point with band energies (16 atoms, 3×3×3 k-mesh, bands at 4 k-points): 27 s on 4 vCPUs (AMD EPYC).", "Our DFT code, HSE06 single point (16 atoms, 36 k-points): 2.6 min on 32 vCPUs (AMD EPYC).", "Our DFT code, r²SCAN single point with band energies (16 atoms, 54 k-points, bands at 4 k-points): 31 s on 4 vCPUs (AMD EPYC).", "Our DFT code, r²SCAN DFPT Γ-point phonons, permittivity and Born charges with their ground state (16 atoms, 54 k-points, 250-point k-mesh for the density and further k-points of its own for the field's response): 7.2 min on 16 vCPUs (AMD EPYC).", "pydefect, finite-size charge corrections, 31 runs: 2 to 3 s each on 4 vCPUs, summing to 64 s.", "Its runs, timed or not, include those on the perfect crystal, and any on an element, but not those behind its hull of competing phases."]}}